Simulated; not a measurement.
{"formula": "VPt6Ag", "space_group": "P4/mmm", "property": "electric field gradients and quadrupole couplings", "method": {"name": "r²SCAN", "program": "dft", "known_error": "These runs use the DFT code's usual PAW data, as the ground state did."}, "notes": ["The gradients are for atoms at rest. Vzz is the tensor's principal value of largest size. A coupling is the size of eQVzz/h, for the isotope's tabulated quadrupole moment Q (Stone, IAEA, INDC(NDS)-0833, 2021). A site's number counts its element's sites in the structure's order.", "Spin–orbit coupling is left out, which can move the gradients at and beside Pt. In our tests it moved some heavy elements' by next to nothing, and Bi's in Bi₂Se₃ by over half.", "The gradients are those of the magnetic state, whose order, uneven filling of the orbitals or slight distortion can give a site a gradient or an asymmetry that the structure's symmetry forbids. Where it makes a site's atoms differ, the largest is given. An NQR line leaves out the hyperfine field of that order, which would split it.", "The remaining notes are on the crystal's structure and ground state.", "r²SCAN can give a metal moments that are too large, or that the real one lacks, and can choose the wrong order."], "caution": "Some of these results are doubtful; see the notes after them.", "values": {"sites": {"V": {"Vzz_1e21_V_per_m2": -0.59, "asymmetry": 0.0, "isotope": "51V", "quadrupole_coupling_size_MHz": 0.748, "highest_NQR_line_MHz": 0.16}, "Pt1": {"Vzz_1e21_V_per_m2": -8.67, "asymmetry": 0.0, "Vzz_axis": "along c"}, "Pt2": {"Vzz_1e21_V_per_m2": 3.67, "asymmetry": 0.0, "Vzz_axis": "along c"}, "Pt3": {"Vzz_1e21_V_per_m2": -4.85, "asymmetry": 0.71, "Vzz_axis": "at right angles to c"}, "Ag": {"Vzz_1e21_V_per_m2": 2.95, "asymmetry": 0.0}}}, "structure": {"cell": {"a": 3.928, "c": 7.841}, "sites": [["V", "1a", 0, 0, 0], ["Pt", "1c", 0.5, 0.5, 0], ["Pt", "1d", 0.5, 0.5, 0.5], ["Pt", "4i", 0, 0.5, 0.2382], ["Ag", "1b", 0, 0, 0.5]], "relaxed_in": "r²SCAN", "starting_structure": "a calculated one from the Alexandria database"}, "ground_state": {"method": "r²SCAN", "program": "dft", "energy_above_hull_meV_per_atom": 9, "magnetic_order": "antiferromagnetic"}, "notes_on_the_results": {"notes": ["At Pt2, a coarser mesh of k-points changes the gradient by 6%.", "By Löwdin's projections in the DFT code, Pt1's d orbitals hold 8.91 electrons, and dxy + dx²−y² − (dxz + dyz)/2 − dz² is +0.01, with z along the axis of Vzz; Pt2's d orbitals hold 9.06 electrons, and dxy + dx²−y² − (dxz + dyz)/2 − dz² is +0.13, with z along the axis of Vzz; Pt3's d orbitals hold 8.97 electrons, and dxy + dx²−y² − (dxz + dyz)/2 − dz² is +0.06, with z along the axis of Vzz. These counts move charge from anions to cations, so they compare only between sites with like neighbours, and to about 0.03 electron. A positive imbalance makes Vzz more positive, but uneven p orbitals, which aren't counted, often outweigh it.", "The gradient at Pt1, Pt2 and Pt3 is what is left of large parts that cancel.", "At V and Ag, a coarser mesh of k-points may change the gradient by up to a quarter, or by 0.04 × 10²¹ V/m² where it is small.", "We haven't compared a gradient at Pt1, Pt2 and Pt3 with measurement, so the known error doesn't cover it."]}, "run_times": {"this_property": ["r²SCAN single point with electric field gradients (16 atoms, 800 k-points, spin-polarised): 75 s on 16 vCPUs (Intel Xeon).", "r²SCAN single point with electric field gradients on a coarser k-mesh as a check (16 atoms, 392 k-points, spin-polarised): 4.4 min on 4 vCPUs (Intel Xeon).", "r²SCAN single point (16 atoms, 400 k-points, spin-polarised): 77 s on 16 vCPUs (AMD EPYC).", "Together these used 58 vCPU-minutes."]}}